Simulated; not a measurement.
{"formula": "La8Sb5As", "space_group": "I-4", "property": "electric field gradients and quadrupole couplings", "method": {"name": "r²SCAN+rVV10", "program": "dft", "known_error": "In our tests on 74 crystals, 83 quadrupole couplings of various elements lay typically 10% from the measured ones, and within 25% four times in five, though small ones can be far off."}, "notes": ["The gradients are for atoms at rest. Vzz is the tensor's principal value of largest size. A coupling is the size of eQVzz/h, for the isotope's tabulated quadrupole moment Q (Stone, IAEA, INDC(NDS)-0833, 2021). A site's number counts its element's sites in the structure's order.", "Spin–orbit coupling is left out, which can move the gradients at and beside Sb. In our tests it moved some heavy elements' by next to nothing, and Bi's in Bi₂Se₃ by over half."], "caution": "Some of these results are doubtful; see the notes after them.", "structure": {"cell": {"a": 9.57, "c": 9.648}, "sites": [["La", "8g", 0.0702, 0.3224, 0.9484], ["La", "8g", 0.0713, 0.1925, 0.3005], ["Sb", "2a", 0, 0, 0], ["Sb", "8g", 0.1203, 0.2472, 0.626], ["As", "2c", 0, 0.5, 0.25]], "relaxed_in": "r²SCAN+rVV10", "starting_structure": "a calculated one from the Alexandria database"}, "values": {"sites": {"La1": {"Vzz_1e21_V_per_m2": -6.13, "asymmetry": 0.26, "isotope": "139La", "quadrupole_coupling_size_MHz": 30.6, "highest_NQR_line_MHz": 6.5}, "La2": {"Vzz_1e21_V_per_m2": -5.51, "asymmetry": 0.99, "isotope": "139La", "quadrupole_coupling_size_MHz": 27.4, "highest_NQR_line_MHz": 5.26}, "Sb1": {"Vzz_1e21_V_per_m2": 7.3, "asymmetry": 0.0, "isotope": "121Sb", "quadrupole_coupling_size_MHz": 95.8, "highest_NQR_line_MHz": 28.7}, "Sb2": {"Vzz_1e21_V_per_m2": 6.07, "asymmetry": 0.4, "isotope": "121Sb", "quadrupole_coupling_size_MHz": 79.8, "highest_NQR_line_MHz": 23.2}, "As": {"Vzz_1e21_V_per_m2": 7.06, "asymmetry": 0.0, "Vzz_axis": "along c", "isotope": "75As", "quadrupole_coupling_size_MHz": 53.1, "highest_NQR_line_MHz": 26.6}}}, "ground_state": {"method": "r²SCAN+rVV10", "program": "dft", "energy_above_hull_meV_per_atom": 18, "magnetic_order": "none"}, "notes_on_the_results": {"notes": ["By Löwdin's projections, As's p orbital along the axis of Vzz holds 1.27 electrons, and the two across it 1.30 each on average. These counts move charge from anions to cations, so they compare only between sites with like neighbours, and to about 0.03 electron. In our tests an imbalance of under 0.2 electron followed the gradient poorly.", "At La1, La2, Sb1 and Sb2, a coarser mesh of k-points may change the gradient by up to a quarter, or by 0.04 × 10²¹ V/m² where it is small.", "Where the asymmetry is near 1, Vzz's sign and axis say little."]}, "run_times": {"this_property": ["r²SCAN+rVV10 single point with electric field gradients, 2 runs (14 atoms): 27 s (6×6×6 k-mesh) and 43 s (500 k-points) on 16 vCPUs (AMD EPYC).", "r²SCAN+rVV10 single point (14 atoms, 6×6×6 k-mesh): 36 s on 16 vCPUs (AMD EPYC).", "Together these used 28 vCPU-minutes."]}}